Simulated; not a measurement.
{"property": "capture of carriers at a defect's level", "host": "wurtzite AlN", "formula": "AlN", "space_group": "P6_3mc", "defect": "B on a site of Al next to C on a site of N", "symbol": "B_Al–C_N", "level": "(0/-1)", "series": ["Capture at the levels of B_Al–C_N in wurtzite AlN", "Capture at the (0/-1) level of B_Al in wurtzite AlN, alone and with a neighbouring defect", "Capture at the (0/-1) level of C_N in wurtzite AlN, alone and with a neighbouring defect"], "method": "Every value is calculated by DFT, and not measured, in our plane-wave PAW DFT code. Each is under its method's name: the screened hybrid HSE06; DD-r²SCAN, which is r²SCAN with a share of 1/ε∞ = 0.236 of unscreened exact exchange; the middle-range hybrid HISS; or plain r²SCAN, whose gap is too narrow. The cell has 160 sites, on r²SCAN's lattice, with one mean-value k-point and smooth cutoffs centred on 480 eV (HSE06 and HISS) and 510 eV (DD-r²SCAN and r²SCAN). Each charge's start came from a search of many sites, shapes and spins in r²SCAN and HSE06, on an earlier build. HSE06 relaxed those starts. To find two states that a downhill path joins, one charge's structure is then given the other charge and relaxed. Each method relaxed both states at those spins, and followed each along the line through the minima, with closed shells kept unpolarised. Lower electronic states were searched for at both minima's structures, and not at the other points. The points take a looser SCF tolerance than the default, which moved a test's energy by under 0.2 meV. Where the carrier leaves its orbital on the defect, the difference of the two curves is extended as a straight line. Levels have Kumagai and Oba's correction (Phys. Rev. B 89, 195205), and count from that method's own band edges. The ions beyond the cell are added, as a second vibration that a point charge displaces, to the relaxation energies, Huang–Rhys factors, light, barriers and cross-sections. Cross-sections follow Alkauskas, Yan and Van de Walle (Phys. Rev. B 90, 075202), on each method's anharmonic curves. All take HSE06's electron–phonon coupling with the bands within 26 meV of the edge, uncorrected for the cell's charge, and a point charge's Sommerfeld factor at HSE06's harmonic mean mass. That analysis is by our own code. There is no spin–orbit coupling, dispersion term, vibrational entropy or narrowing of the gap by vibrations.", "lab_check": {"result": "This kind missed most of the marks that were set before it was compared with measurements. Only its levels passed. The figures are HSE06's, mostly for Si, Ge and GaN, and no gate oxide or silicon nitride was checked.", "levels": "Passed in HSE06 and DD-r²SCAN, and missed in the other two. 55 of 57 were found, and missed by 0.13 eV on average (10% of the gap), and by up to 0.67. DD-r²SCAN's missed by 0.13, HISS's by 0.18 and r²SCAN's by 0.28. Differences within a host missed by 0.14 eV, which is 90% of their mean size, though those over 0.2 eV had the right sign in 93% of pairs. The only three in oxides (Ga₂O₃ and ZnO) were all about 0.4 eV too shallow (34 to 71% of their depth). HSE06's gaps of GaN and AlN are 8% too narrow, and the other hybrids' 5 to 16% too wide. Oxides' gaps may be further off.", "relaxation_energies": "Missed. 20 were too large by 0.17 eV on average (53% of the measured mean), as an offset and not a factor, and the other hybrids' were larger still. In GaN about 0.07 eV of that comes from how the measured ones are defined. Changes within a host were good to 28%, and those over 0.1 eV had the right sign in 96% of pairs. Ten phonon energies were 37% too low, largely as they leave out the ions beyond the cell.", "light": "Missed. All 16 energies were too low, by 0.45 eV on average (17%; DD-r²SCAN's missed by 12% and HISS's by 11%) and by up to 1.3 in ZnO, though changes over 0.2 eV within a host all had the right sign. Ten widths in GaN were within 11% on average, but their order was unreliable.", "cross_sections": "Missed badly. 30 of 44 got a value. The 16 that release under three times their relaxation energy were off by a median factor of 10, and by up to 10⁵. The other 14 were off by a median factor of about 6,000, and by up to 10¹⁰ or more, nearly all too low, as were all 7 at attractive centres.", "barriers": "Missed. The cross-sections' own had a value for only 11, which missed by 0.02 eV on average, or as much as their size. Of the 16 classical barriers on the curves, 8 were under 0.1 eV, and the rest were 0.12 to 2.3 eV. So a high barrier or a small cross-section here doesn't show that the real capture is slow."}, "known_error": "A random sample, of 69 levels of 25 defects, was repeated in HSE06 in a cell about twice as large, at one k-point. In gaps over 2 eV the levels moved by 0.3% of the gap on average, the relaxation energies by 1.5% of their mean and the barriers by 5% of theirs. In narrower gaps those were 1.3%, 7% and 27%, the last mostly in a few cases. Cross-sections typically moved under twofold, but at worst by over 10⁵ (in Ge). By the later, fuller set of those repeats, about one in nine distances between the minima, and one in seven Huang–Rhys factors, moved by 10% or more. Searching 26 crossings in all coordinates changed their barriers by about 20% of their mean, and lowered 5 by over 0.1 eV. In a small cell, VASP's HSE06 repeated 172 sums of the two relaxation energies to 0.3% of their mean in the wider gaps, and to 0.5% in the narrower. In one more it ended in another electronic state, and was 55% higher. A barrier that rests on an extended curve is rough. Searching 61 defects again, with three times the random moves, found a lower state at 7 of their 183 stable charges (4%).", "definitions": "Q is the mass-weighted distance along the straight line from the higher charge's minimum (x = 0) to the lower's (x = 1). A charge's relaxation energy is its energy at the other's structure above its own minimum. Its phonon energy is from the cell's curvature along Q about that minimum, and its Huang–Rhys factor counts the phonons in its relaxation. A barrier on the curves is the least classical energy at which the two states meet, with the carrier at its band's edge. Tunnelling or a crossing off the line can make a real activation energy far lower, and a repulsive centre's field adds to it. Marcus's is (released − λ)²/4λ, for the mean relaxation energy λ, where the two are within twofold. A capture is inverted if it releases more than the final charge's relaxation energy. Light's energies are vertical ones, between the level and that band's edge. They're given where they lie in the gap and both charges keep the carrier on the defect, and don't show that it glows. A width is at half height, for a Gaussian. It takes one vibration along the line for all those in the cell, and so is narrower than they would give wherever soft and stiff ones both take part. A cross-section is for direct capture by many phonons alone, into one final structure, and is the coefficient over √(3kT/m), with the density-of-states mass. It leaves out capture through excited or hydrogen-like states, other vibrations, Auger capture and light, so a real one can be far larger. The carrier is taken to be in its band, though many oxides trap holes by themselves. A host's atom between the sites, with an empty site beside it, has sometimes just swung aside by about 1 Å, with its bonds whole. A small v is a vacancy.", "band_gap_eV": {"HSE06": 5.59, "DD-r²SCAN": 6.65, "HISS": 6.62, "r²SCAN": 4.91}, "level_above_valence_band_eV": {"HSE06": 1.98, "DD-r²SCAN": 2.55, "HISS": 2.49, "r²SCAN": 1.51}, "distance_between_the_minima_u½Å": {"HSE06": 1.08, "DD-r²SCAN": 1.1, "HISS": 1.11, "r²SCAN": 1.05}, "longest_move_of_an_atom_Å": {"HSE06": 0.11, "DD-r²SCAN": 0.12, "HISS": 0.12, "r²SCAN": 0.1}, "part_of_each_relaxation_energy_from_ions_beyond_the_cell_eV": 0.2, "states": [{"charge": 0, "net_spin_μB": 1, "structure_in_HSE06": "One B lies on a 4-fold site of Al, with 1 C at 1.65 Å and 3 N at 1.66 to 1.69 Å. One C lies 0.32 Å from a 4-fold site of N, with 1 B at 1.65 Å and 3 Al at 2.00 to 2.10 Å. Those two atoms are 1.65 Å apart.", "relaxation_energy_eV": {"HSE06": 0.77, "DD-r²SCAN": 0.82, "HISS": 0.86, "r²SCAN": 0.72}, "phonon_energy_meV": {"HSE06": 63, "DD-r²SCAN": 65, "HISS": 66, "r²SCAN": 63}, "Huang_Rhys_factor": {"HSE06": 11.0, "DD-r²SCAN": 11.0, "HISS": 12.0, "r²SCAN": 10.0}}, {"charge": -1, "net_spin_μB": 0, "structure_in_HSE06": "One B lies on a 4-fold site of Al, with 1 C at 1.63 Å and 3 N at 1.69 to 1.72 Å. One C lies on a 4-fold site of N, with 1 B at 1.63 Å and 3 Al at 1.94 to 1.96 Å. Those two atoms are 1.63 Å apart.", "relaxation_energy_eV": {"HSE06": 0.82, "DD-r²SCAN": 0.87, "HISS": 0.91, "r²SCAN": 0.78}, "phonon_energy_meV": {"HSE06": 68, "DD-r²SCAN": 70, "HISS": 71, "r²SCAN": 69}, "Huang_Rhys_factor": {"HSE06": 11.0, "DD-r²SCAN": 11.0, "HISS": 12.0, "r²SCAN": 10.0}}], "electron_capture": {"reaction": "B_Al–C_N(0) + e⁻ → B_Al–C_N(-1)", "centre": "neutral", "energy_released_eV": {"HSE06": 3.61, "DD-r²SCAN": 4.1, "HISS": 4.12, "r²SCAN": 3.4}, "barrier_on_the_curves_eV": {"DD-r²SCAN": "over 2.5", "HISS": "over 2.5"}, "Marcus's_barrier_eV": {"HSE06": "over 2.5", "DD-r²SCAN": "over 2.5", "HISS": "over 2.5", "r²SCAN": 2.33}, "emitted_light_eV": {"HSE06": 2.79, "DD-r²SCAN": 3.23, "HISS": 3.22, "r²SCAN": 2.62}, "its_width_at_0_K_eV": {"HSE06": 0.6, "DD-r²SCAN": 0.62, "HISS": 0.63, "r²SCAN": 0.59}, "absorbed_light_that_frees_the_carrier_eV": {"HSE06": 4.38, "DD-r²SCAN": 4.92, "HISS": 4.98, "r²SCAN": 4.12}, "doubts_on_the_cross_section": "In HSE06 the capture releases over three times its relaxation energy, where one vibration gives far too little, and other routes usually take over.", "direct_multiphonon_cross_section_at_300_K_cm²": {"HSE06": "under 1e-24", "DD-r²SCAN": "under 1e-24", "HISS": "under 1e-24", "r²SCAN": "under 1e-24"}, "in_HSE06": {"coupling_eV_per_u½Å": 0.016, "coupling_taken_at": "B_Al–C_N(-1)", "Sommerfeld_factor_at_300_K": 1.0}}, "hole_capture": {"reaction": "B_Al–C_N(-1) + h⁺ → B_Al–C_N(0)", "centre": "attractive", "energy_released_eV": {"HSE06": 1.98, "DD-r²SCAN": 2.55, "HISS": 2.49, "r²SCAN": 1.51}, "barrier_rests_on_an_extended_curve_in": "HSE06, DD-r²SCAN, HISS and r²SCAN", "Marcus's_barrier_eV": {"HSE06": 0.45, "DD-r²SCAN": 0.85, "HISS": 0.73, "r²SCAN": 0.19}, "emitted_light_eV": {"HSE06": 1.22, "DD-r²SCAN": 1.73, "HISS": 1.63, "r²SCAN": 0.79}, "its_width_at_0_K_eV": {"HSE06": 0.56, "DD-r²SCAN": 0.58, "HISS": 0.6, "r²SCAN": 0.54}, "absorbed_light_that_frees_the_carrier_eV": {"HSE06": 2.8, "DD-r²SCAN": 3.42, "HISS": 3.4, "r²SCAN": 2.29}, "doubts_on_the_cross_section": "An attractive centre often captures much faster through its hydrogen-like states.", "direct_multiphonon_cross_section_at_300_K_cm²": {"HSE06": 1.3e-16, "DD-r²SCAN": 4.2e-19, "HISS": 2.2e-18, "r²SCAN": 6.6e-15}, "its_range_among_the_hybrids_in_decades": 2.5, "in_HSE06": {"coupling_eV_per_u½Å": 0.075, "coupling_taken_at": "B_Al–C_N(0)", "Sommerfeld_factor_at_300_K": 16.0, "coefficient_at_300_K_cm³_per_s": 1.2e-09, "cross_section_cm²": {"150 K": 1.7e-16, "450 K": 1.7e-16}, "its_activation_energy_near_300_K_eV": 0.01}}, "agreement_between_methods": {"the_level_lies": {"in the gap's lower half": "HSE06, DD-r²SCAN, HISS and r²SCAN"}, "the_lower_barrier_on_the_curves_is": {"the hole's": "HSE06, DD-r²SCAN, HISS and r²SCAN"}, "the_electron's_capture_is": {"inverted": "HSE06, DD-r²SCAN, HISS and r²SCAN"}, "the_hole's_capture_is": {"inverted": "HSE06, DD-r²SCAN, HISS and r²SCAN"}, "range_of_λ_among_the_hybrids_as_percent_of_its_mean": 11}, "atoms_in_HSE06": {"orbital_that_takes_the_carrier": "By Löwdin's projections at x = 0.5 and one k-point, which can make like atoms differ, it has 54% on C1 (mostly p), 9% on Al3 (mostly p) and 5% on N4 (mostly p), and 3% on the half of the atoms that is furthest from the defect.", "bonds_and_near_distances_that_change_most_Å_from_0_to_-1": ["Al3–C1 2.103 → 1.957", "Al2–C1 2.023 → 1.941", "Al1–C1 2.002 → 1.941", "Al3–N7 1.874 → 1.929", "N6–Al3 1.880 → 1.929", "Al4–N8 1.928 → 1.972"], "columns": "atom | place at x = 0, in Å from the defect's middle | move to x = 1, in Å | moments at x = 0 and 1, in μB | Bader charges likewise", "nearest_atoms": ["C1 | 0.68 -0.40 -0.25 | 0.04 -0.01 -0.04 | 0.50 0.00 | -2.34 -2.89", "N1 | -0.66 0.39 1.91 | -0.01 0.01 0.01 | 0.04 0.00 | -2.37 -2.40", "N2 | -2.05 -0.41 -0.32 | -0.01 -0.01 -0.01 | 0.01 0.00 | -2.38 -2.38", "N3 | -0.67 1.99 -0.32 | 0.01 0.01 -0.01 | 0.00 0.00 | -2.38 -2.38", "Al1 | 0.87 -2.34 0.19 | 0.01 0.07 0.01 | 0.04 0.00 | 2.45 2.44", "Al2 | 2.48 0.43 0.15 | -0.05 -0.04 0.04 | 0.05 0.00 | 2.45 2.44", "Al3 | 0.94 -0.51 -2.33 | -0.05 0.01 0.10 | 0.10 0.00 | 2.45 2.44", "Al4 | 0.89 -0.51 2.60 | 0.01 0.00 -0.06 | 0.01 0.00 | 2.48 2.48", "N4 | 2.47 0.38 2.06 | 0.03 0.02 0.05 | 0.05 0.00 | -2.46 -2.49", "N5 | -0.61 0.36 -2.90 | -0.03 0.01 -0.04 | 0.05 0.00 | -2.46 -2.48", "N7 | 2.49 0.38 -2.89 | -0.02 -0.01 -0.01 | 0.01 0.00 | -2.48 -2.49", "N8 | 0.91 -0.51 4.52 | 0.00 0.00 -0.01 | 0.00 0.00 | -2.48 -2.48"]}, "curves_in_HSE06": {"columns": "x | Q in u½Å | the cell's energy in eV above its own minimum, of B_Al–C_N(0) | of B_Al–C_N(-1). Brackets mark a point that the curve leaves out, as one charge's electrons are changing their state there or before it, and a dash one that wasn't obtained.", "points": ["-2.24 | -2.42 | 2.589 | 5.758", "-1.63 | -1.76 | 1.391 | 3.914", "-1.05 | -1.14 | 0.593 | 2.467", "-0.50 | -0.54 | 0.137 | 1.359", "0.00 | 0.00 | 0.000 | 0.621", "0.25 | 0.27 | 0.035 | 0.354", "0.50 | 0.54 | 0.140 | 0.159", "0.75 | 0.81 | 0.317 | 0.040", "1.00 | 1.08 | 0.567 | 0.000", "1.47 | 1.59 | (1.170) | 0.146", "1.94 | 2.10 | – | 0.610", "2.41 | 2.61 | – | 1.411", "2.90 | 3.13 | – | 2.613"]}, "host_crystal": {"primitive_cell_Å": ["3.1071 0.0000 0.0000", "-1.5536 2.6908 0.0000", "0.0000 0.0000 4.9789"], "supercell_matrix": [[-4, 0, 0], [1, -2, 2], [2, 5, 0]], "nearest_image_Å": 12.4, "means_over_directions_in_r²SCAN": {"optical_permittivity": 4.24, "static_permittivity": 8.23, "mean_longitudinal_optical_phonon_meV": 113}, "masses_of_one_band_and_valley_in_HSE06": {"electron": {"density_of_states": 0.3, "harmonic_mean": 0.3}, "hole": {"density_of_states": 1.6, "harmonic_mean": 0.64}}}, "run_times": ["HSE06 relaxation and search for lower electronic states in our DFT code, 3 runs (160 atoms): 18 to 26 s each on one H100.", "HSE06 in our DFT code: both charges' relaxations, the points of both curves, and the searches for lower electronic states (160 atoms): 143 s on one H100.", "HSE06 relaxation of the perfect supercell, and band edges in the primitive cell, in our DFT code (160 atoms): 16 s on one H200.", "HSE06 electron–phonon couplings with the band edges in our DFT code (160 atoms): 83 s on one H100.", "DD-r²SCAN in our DFT code: both charges' relaxations, the points of both curves, and the searches for lower electronic states (160 atoms): 177 s on one H100.", "DD-r²SCAN relaxation of the perfect supercell, and band edges in the primitive cell, in our DFT code (160 atoms): 17 s on one H200.", "HISS in our DFT code: both charges' relaxations, the points of both curves, and the searches for lower electronic states (160 atoms): 187 s on one H100.", "HISS relaxation of the perfect supercell, and band edges in the primitive cell, in our DFT code (160 atoms): 34 s on one H200.", "r²SCAN in our DFT code: both charges' relaxations, the points of both curves, and the searches for lower electronic states (160 atoms): 460 s on 32 vCPUs (AMD EPYC 9755).", "r²SCAN relaxation of the perfect supercell, and band edges in the primitive cell, in our DFT code (160 atoms): 12 s on one H200."]}